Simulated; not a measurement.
{"formula": "CuGa4AlTe8", "space_group": "P-42m", "property": "infrared spectrum", "method": {"name": "r²SCAN+rVV10, from the harmonic vibrations at Γ and the Born charges, with the response to a field in r²SCAN", "program": "dft", "known_error": "In our tests of r²SCAN on 200 measured infrared and Raman lines of 41 crystals, half of the frequencies were within 1.6% and nine in ten within 7%, soft ones worst, but no intensity was compared with a measurement."}, "notes": ["By symmetry, the optical modes are 5A1 + 3B1, seen in Raman spectra alone; 6B2 + 11E, seen in both Raman and infrared spectra; and 3A2, seen in neither.", "Only a few kinds of bond are examined in naming a mode's motion, so it may also stretch others.", "The lines are at their harmonic, transverse frequencies. Stability away from Γ wasn't calculated. Intensities are areas, averaged over directions and for a mole of the formula as it's written. A relative one has the largest as 100, and is null where symmetry forbids the line. Brackets give the direction of the field that is absorbed. Only the main shares of the kinetic energy are given.", "The remaining notes are on the crystal's structure and ground state.", "The ground state's two gaps alone don't show whether spin–orbit coupling has inverted the bands.", "r²SCAN+rVV10 puts Cu's and Ag's filled d levels too high, so such a compound's gap is typically 0.6 to 1.1 eV too narrow, and can close.", "With spin–orbit coupling a gap in r²SCAN+rVV10 is usually too narrow, unless the bands are inverted, so it needn't be nearer the real one than the gap without."], "caution": "Some of these results are doubtful; see the notes after them.", "values": {"infrared_active_lines": 17, "strongest_line_cm-1": 205, "its_intensity_km_per_mol": 645, "total_intensity_km_per_mol": 2489, "highest_polar_longitudinal_frequency_cm-1": 323, "lines": [{"frequency_cm-1": 47, "symmetry": "E (⊥ c)", "relative_intensity": 0, "raman_active": true, "kinetic_energy": "Te 75%, Cu 19%"}, {"frequency_cm-1": 49, "symmetry": "E (⊥ c)", "relative_intensity": 0, "raman_active": true, "kinetic_energy": "Te 60%, Ga 40%"}, {"frequency_cm-1": 56, "symmetry": "A2", "relative_intensity": null, "raman_active": false, "kinetic_energy": "Te 63%, Ga 37%"}, {"frequency_cm-1": 62, "symmetry": "E (⊥ c)", "relative_intensity": 2, "raman_active": true, "kinetic_energy": "Te 78%, Ga 16%"}, {"frequency_cm-1": 69, "symmetry": "A1", "relative_intensity": null, "raman_active": true, "kinetic_energy": "Te 78%, Ga 22%"}, {"frequency_cm-1": 71, "symmetry": "B2 (∥ c)", "relative_intensity": 0, "raman_active": true, "kinetic_energy": "Te 66%, Cu 33%"}, {"frequency_cm-1": 72, "symmetry": "E (⊥ c)", "relative_intensity": 0, "raman_active": true, "kinetic_energy": "Te 78%, Ga 21%"}, {"frequency_cm-1": 75, "symmetry": "B1", "relative_intensity": null, "raman_active": true, "kinetic_energy": "Te 55%, Ga 45%"}, {"frequency_cm-1": 84, "symmetry": "E (⊥ c)", "relative_intensity": 0, "raman_active": true, "kinetic_energy": "Te 73%, Ga 22%"}, {"frequency_cm-1": 99, "symmetry": "B2 (∥ c)", "relative_intensity": 2, "raman_active": true, "kinetic_energy": "Te 88%"}, {"frequency_cm-1": 109, "symmetry": "A1", "relative_intensity": null, "raman_active": true, "kinetic_energy": "Te 100%"}, {"frequency_cm-1": 115, "symmetry": "B2 (∥ c)", "relative_intensity": 1, "raman_active": true, "kinetic_energy": "Te 93%"}, {"frequency_cm-1": 130, "symmetry": "A2", "relative_intensity": null, "raman_active": false, "kinetic_energy": "Te 98%"}, {"frequency_cm-1": 133, "symmetry": "A1", "relative_intensity": null, "raman_active": true, "kinetic_energy": "Te 98%"}, {"frequency_cm-1": 142, "symmetry": "B1", "relative_intensity": null, "raman_active": true, "kinetic_energy": "Te 99%"}, {"frequency_cm-1": 146, "symmetry": "A1", "relative_intensity": null, "raman_active": true, "kinetic_energy": "Te 100%"}, {"frequency_cm-1": 157, "symmetry": "B2 (∥ c)", "relative_intensity": 0, "raman_active": true, "kinetic_energy": "Cu 51%, Te 48%", "motion": "stretches Cu–Te"}, {"frequency_cm-1": 163, "symmetry": "E (⊥ c)", "relative_intensity": 74, "raman_active": true, "kinetic_energy": "Ga 50%, Te 36%", "motion": "stretches Ga–Te"}, {"frequency_cm-1": 167, "symmetry": "E (⊥ c)", "relative_intensity": 6, "raman_active": true, "kinetic_energy": "Cu 54%, Te 34%", "motion": "stretches Cu–Te"}, {"frequency_cm-1": 179, "symmetry": "E (⊥ c)", "relative_intensity": 1, "raman_active": true, "kinetic_energy": "Ga 71%, Te 26%", "motion": "stretches Ga–Te"}, {"frequency_cm-1": 195, "symmetry": "A2", "relative_intensity": null, "raman_active": false, "kinetic_energy": "Ga 61%, Te 39%", "motion": "stretches Ga–Te"}, {"frequency_cm-1": 202, "symmetry": "B1", "relative_intensity": null, "raman_active": true, "kinetic_energy": "Ga 54%, Te 46%", "motion": "stretches Ga–Te"}, {"frequency_cm-1": 205, "symmetry": "E (⊥ c)", "relative_intensity": 100, "raman_active": true, "kinetic_energy": "Ga 65%, Te 35%", "motion": "stretches Ga–Te"}, {"frequency_cm-1": 211, "symmetry": "E (⊥ c)", "relative_intensity": 3, "raman_active": true, "kinetic_energy": "Ga 77%, Te 22%", "motion": "stretches Ga–Te"}, {"frequency_cm-1": 227, "symmetry": "B2 (∥ c)", "relative_intensity": 87, "raman_active": true, "kinetic_energy": "Ga 76%, Te 23%", "motion": "stretches Ga–Te"}, {"frequency_cm-1": 239, "symmetry": "A1", "relative_intensity": null, "raman_active": true, "kinetic_energy": "Ga 76%, Te 24%", "motion": "stretches Ga–Te"}, {"frequency_cm-1": 290, "symmetry": "B2 (∥ c)", "relative_intensity": 45, "raman_active": true, "kinetic_energy": "Al 87%"}, {"frequency_cm-1": 319, "symmetry": "E (⊥ c)", "relative_intensity": 63, "raman_active": true, "kinetic_energy": "Al 87%"}]}, "structure": {"cell": {"a": 5.908, "c": 11.949}, "sites": [["Cu", "1a", 0, 0, 0], ["Ga", "4m", 0, 0.5, 0.2434], ["Al", "1b", 0.5, 0.5, 0.5], ["Te", "4n", 0.2321, 0.2321, 0.3837], ["Te", "4n", 0.261, 0.261, 0.887]], "relaxed_in": "r²SCAN+rVV10", "starting_structure": "a calculated one, made by putting other elements into a structure from the Materials Project or the Crystallography Open Database and relaxing it with the learned potential PET-OMat"}, "ground_state": {"method": "r²SCAN+rVV10", "program": "dft", "energy_above_hull_meV_per_atom": 8, "magnetic_order": "none"}, "notes_on_the_results": {"notes": ["The second strongest line, at 227 cm⁻¹, is 87% as strong as the strongest, so a small error could make them change places.", "The Born charges, as means over directions and each element's atoms, are 0.56 for Cu, 2.60 for Ga, 2.46 for Al and −1.68 for Te. A line's dipole needn't follow from the mean Born charges, since their principal values run from 2.11 to 3.16 for Al and from −2.56 to −0.55 for Te.", "Spin–orbit coupling may invert the bands, and these values, which leave it out, could then be far off."]}, "run_times": {"this_property": ["r²SCAN+rVV10 finite-difference Γ-point phonons with their ground state (14 atoms, 100 k-points): 2.5 min on 16 vCPUs (AMD EPYC).", "r²SCAN DFPT permittivity and Born charges with their ground state (14 atoms, 100 k-points, further k-points of its own for the field's response): 85 s on 16 vCPUs (AMD EPYC).", "Together these used 63 vCPU-minutes."]}}